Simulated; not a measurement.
{"formula": "AuScS2", "space_group": "R-3m", "property": "lattice thermal conductivity", "of": {"temperature_K": 300}, "method": {"name": "the phonons' Boltzmann equation with three-phonon, four-phonon and isotope scattering, and wave-like tunnelling between branches, on forces from r²SCAN", "program": "Our DFT code, phono3py 4.13 and FourPhonon 1.3, with our own scripts for the force constants", "known_error": "In our test of r²SCAN near 300 K on 44 crystals that are bonded in three dimensions, it lay typically 13% above single crystals' measured values and 50% above polycrystals', and one in ten was off by a factor of 2."}, "notes": ["The crystal is taken as perfectly ordered, and any mixing of its elements on one kind of site, as in a solid solution, would usually lower the conductivity, and greatly if their masses differ widely.", "The conductivity is a mean over directions, for the perfect lattice as it is at 0 K, whether or not that survives to this temperature.", "The force constants were fitted to the forces in 108 randomly displaced supercells, with Born charges found by perturbation theory in our DFT code with r²SCAN.", "The strongest bonds set the cubic forces' share, which says little of a loosely held atom.", "The carriers' medians are weighted by the heat that each mode carries, and that of the free path needn't be the product of the other two. These medians follow whichever modes still carry the heat, so more scattering can raise them.", "Branches are counted from the lowest at each wavevector.", "The phonons' mesh has 3,969 wavevectors, and a listed mode's share of the heat is that of all its equivalent wavevectors together. The modes nearest Γ also stand for the longer waves that the mesh misses, so their shares, and those of the lowest frequencies, depend on the mesh.", "Tunnelling between branches is in the conductivity, and is left out of the shares of the heat and of the medians.", "The grains' walls are taken to scatter every phonon. The values by axis within one grain include tunnelling.", "Wavevectors q are in the reciprocal axes of the conventional cell.", "The values leave out spin–orbit coupling.", "The remaining notes are on the crystal's structure and ground state.", "The gap in r²SCAN is typically 20 to 30% too narrow, by our tests.", "With spin–orbit coupling a gap in r²SCAN is usually too narrow, so it needn't be nearer the real one than the gap without."], "values": {"conductivity_W_per_m_K": 7.6, "conductivity_by_axis_W_per_m_K": {"a": 6.8, "b": 6.8, "c": 9.4}, "isotopically_pure_conductivity_W_per_m_K": 7.6, "conductivity_in_100_nm_grains_W_per_m_K": 5.0, "conductivity_by_axis_within_one_100_nm_grain_W_per_m_K": {"a": 4.5, "b": 4.5, "c": 6.0}, "frequency_below_which_heat_is_carried_in_100_nm_grains_cm-1": {"50%": 71, "90%": 204}, "percent_of_heat_by_the_lowest_three_branches_in_100_nm_grains": 58, "lattice_thermal_diffusivity_mm2_per_s": 4.6, "isochoric_heat_capacity_MJ_per_m3_K": 1.65, "heat_carriers": {"median_free_path_nm": 28, "median_speed_km_per_s": 2.2, "median_lifetime_ps": 20, "percent_of_heat_capacity_that_carries_half_the_heat": 4.0}, "frequency_below_which_heat_is_carried_cm-1": {"50%": 42, "90%": 167}, "percent_of_heat_by_frequency_cm-1": {"0 to 25": 20, "25 to 50": 35, "50 to 75": 11, "75 to 100": 12, "100 to 125": 6, "125 to 150": 4, "150 to 175": 3, "175 to 200": 2, "200 to 225": 2, "225 to 250": 2, "over 250": 4}, "percent_of_heat_by_branch": {"1": 20, "2": 19, "3": 31, "4": 8, "5": 13, "6": 4, "7 to 12": 6}, "modes_that_carry_the_most_heat": [{"branch": 3, "at": "q = (1/21, 0, 0)", "equivalent_wavevectors": 6, "frequency_cm-1": 18, "speed_km_per_s": 3.3, "lifetime_ps": 190, "percent_of_heat": 3.3}, {"branch": 3, "at": "q = (1/21, 0, 1/3)", "equivalent_wavevectors": 6, "frequency_cm-1": 36, "speed_km_per_s": 6.1, "lifetime_ps": 37, "percent_of_heat": 2.0}, {"branch": 3, "at": "q = (0, 1/21, 1/3)", "equivalent_wavevectors": 6, "frequency_cm-1": 35, "speed_km_per_s": 6.2, "lifetime_ps": 35, "percent_of_heat": 2.0}, {"branch": 3, "at": "q = (1/21, 1/21, 1/3)", "equivalent_wavevectors": 12, "frequency_cm-1": 39, "speed_km_per_s": 5.0, "lifetime_ps": 31, "percent_of_heat": 1.8}, {"branch": 2, "at": "q = (1/21, 0, 1/3)", "equivalent_wavevectors": 6, "frequency_cm-1": 17, "speed_km_per_s": 2.5, "lifetime_ps": 160, "percent_of_heat": 1.5}, {"branch": 2, "at": "q = (1/21, 0, 0)", "equivalent_wavevectors": 6, "frequency_cm-1": 10, "speed_km_per_s": 2.0, "lifetime_ps": 220, "percent_of_heat": 1.4}, {"branch": 1, "at": "q = (0, 1/21, 1/3)", "equivalent_wavevectors": 6, "frequency_cm-1": 13, "speed_km_per_s": 2.0, "lifetime_ps": 240, "percent_of_heat": 1.4}, {"branch": 2, "at": "q = (0, 1/21, 1/3)", "equivalent_wavevectors": 6, "frequency_cm-1": 17, "speed_km_per_s": 2.6, "lifetime_ps": 120, "percent_of_heat": 1.2}], "heat_capacity_weighted_anharmonic_linewidth_percent_of_frequency": 1.8, "cubic_forces_at_classical_thermal_displacements_percent_of_harmonic": 21, "four_phonon_percent_of_heat_carrying_phonons_scattering": 13, "tunnelling_percent_of_conductivity": 1}, "structure": {"cell": {"a": 3.793, "c": 21.913}, "sites": [["Au", "3a", 0, 0, 0], ["Sc", "3b", 0, 0, 0.5], ["S", "6c", 0, 0, 0.1044]], "relaxed_in": "r²SCAN", "starting_structure": "a calculated one, made by putting other elements into a structure from the Materials Project or the Crystallography Open Database and relaxing it with the learned potential PET-OMat"}, "ground_state": {"method": "r²SCAN", "program": "our DFT code", "energy_above_hull_meV_per_atom": 24, "magnetic_order": "none"}, "repeats": [{"of": "the phonons' Boltzmann equation", "report": ["Lattice thermal conductivity at 300 K: 7.80 W/(m K), as a mean over directions. phono3py solved the phonons' Boltzmann equation with three-phonon and isotope scattering, and FourPhonon's rates of four-phonon scattering. The force constants were fitted to the forces of VASP's r²SCAN in 108 randomly displaced supercells, with Born charges found by perturbation theory in our DFT code with r²SCAN. VASP repeated the displaced supercells, on our DFT code's structure, and its restoring forces differ by 0.5%. The whole fit was made again, to its forces alone.", "It is 6.93 in the plane of a and b, and 9.54 along c.", "The heat capacity is 1.65 MJ/(m³ K). In displacements as large as classical thermal motion's, the cubic forces are 21% of the harmonic ones. The strongest bonds set that figure, which says little of a loosely held atom. Over all the modes, most of which carry little heat, the phonons' widths are on average 1.8% of their frequencies. Four-phonon collisions make 12% of the scattering of those that carry the heat.", "Half of the heat is carried by phonons below 42 cm⁻¹, and nine tenths below 164, in a spectrum that reaches 428 and whose widest gap runs from 350 to 377. Half is carried by free paths of over 29 nm, in modes that hold 3.6% of the heat capacity. Half is carried by phonons that are faster than 2.3 km/s, and half by those that live longer than 21 ps. These medians follow whichever modes still carry the heat, so more scattering can raise them.", "It would be 17% higher without four-phonon scattering, the same with one isotope of each element, and 1% lower by relaxation times, which treat every collision as resisting the flow. Tunnelling between modes gives 1% of it, or 0.10 W/(m K), which is left out of the shares of the heat above. Our own correction for the longest sound waves, which phono3py's mesh samples poorly, gives 7% of it. In grains of 100 nm, whose walls scatter every phonon, it is 5.08 W/(m K), or 65% as much.", "Any Born charges are our DFT code's, and the same programs solved the Boltzmann equation for both."], "run_times": {"this_calculation": ["phono3py and FourPhonon, phonon Boltzmann transport with three-phonon scattering and randomly sampled four-phonon processes, after a fit of force constants to given forces (4 atoms, 3,969 three-phonon q-points): 4.3 min on 16 vCPUs (Intel Xeon)."]}}], "notes_on_the_results": {"notes": ["The conductivity would be 18% higher without four-phonon scattering, and 1% lower in the relaxation-time approximation.", "Our own correction for the longest sound waves, which phono3py's mesh samples poorly, gives 7% of the conductivity.", "By the fitted force constants, the lowest optical mode at Γ is 77 cm⁻¹, moving the atoms mostly perpendicular to c, with 35% of its kinetic energy on Au, 33% on Sc and 32% on S; and the lowest mode of the waves that double the cell, at q = (0, 1/2, 1), is 19 cm⁻¹, moving the atoms mostly perpendicular to c, with 96% of its kinetic energy on Au. Under 40 cm⁻¹ the fit can be off by tens of cm⁻¹, and can hide a weak instability. A mode can be low because its atoms are heavy, so these shares needn't show which atom is held most loosely.", "A separate calculation of its harmonic spectrum, by frozen waves, found no imaginary mode at its own wavevectors."]}, "run_times": {"this_property": ["Our DFT code, r²SCAN single point, 110 runs: from 6 s (24 atoms, 10 k-points) to 65 s (32 atoms, 24 k-points) on 4 vCPUs, summing to 46 min.", "Our DFT code, r²SCAN single point, 2 runs (32 atoms, 24 k-points): 15 to 18 s each on 16 vCPUs.", "Our DFT code, r²SCAN DFPT permittivity and Born charges with their ground state (4 atoms, 196 k-points, further k-points of its own for the field's response): 22 s on 4 vCPUs (Intel Xeon 6975P-C).", "phono3py and FourPhonon, phonon Boltzmann transport with three-phonon scattering and randomly sampled four-phonon processes, after a fit of force constants to given forces (4 atoms, 3,969 three-phonon q-points): 4.7 min on 16 vCPUs (Intel Xeon)."]}}